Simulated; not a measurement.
{"series": "recombinative desorption, as the cover of the other sites changes (reaction: H* + H* → H₂(g); crystal: Si; face: (001)-2×1; a guest atom: with one As atom in the nearest like top site that isn't bonded to the site; at neighbouring atoms of two dimers in one row (Si–H and Si–H))", "what_changes": "the cover of the other sites", "about": "These values are gathered from the members' own records, and the series may have further members that aren't given here. A pair of members is compared in the methods that have both. The methods disagree on it if two put it in opposite orders, each by more than any stated margin, and it's otherwise too close to tell if one is within that margin. Signs are counted likewise. A percentage is null where the mean size is within the margin. Agreement between methods doesn't show that they're right.", "quantities": [{"quantity": "the barrier from the lowest earlier minimum on the surface to the saddle, in eV", "methods_and_checks": ["Plane-wave PAW DFT on slabs in the DFT code, with no zero-point terms. A learned potential proposed the structures, r²SCAN+rVV10 converged them, and any other method is a single point on those. This sort of step missed our check against measurements. Against 6 measured barriers to the desorption of H₂ from Si, Ge and diamond, and of HCl and HBr from Ge, with zero-point terms added and the lowest of our mechanisms for each, r²SCAN+rVV10 was off by 0.33 eV on average (15% of their mean size), and too high in 4. On the same structures the error was 0.34 eV (15%) in HSE06-D3(BJ), 0.43 eV (19%) in rev-vdW-DF2, 0.49 eV (21%) in RPBE. Of 8 differences over 0.3 eV between those cases, r²SCAN+rVV10 had the right sign in 8, and was off by 0.63 eV (39%) on average. Most of the references rest on desorption peaks with an assumed prefactor, and are uncertain by about 15%. The largest misses, on diamond, are each for one mechanism. RPBE has no dispersion term, so can put a state that dispersion binds, as it does a large adsorbed molecule, far too high. The methods' agreement is therefore also counted without it."], "members": [{"member": "H", "r²SCAN+rVV10": 2.34, "HSE06-D3(BJ)": 2.32, "rev-vdW-DF2": 2.09, "RPBE": 2.13, "ωB97M-V": 2.85}, {"member": "none", "note": "Its own record lists a doubt. In one of its states a bare dimer is flat, and the methods disagree on what that costs. The program warned of one of its states in rev-vdW-DF2.", "r²SCAN+rVV10": 2.28, "HSE06-D3(BJ)": 2.25, "rev-vdW-DF2": 2.04, "RPBE": 2.08}], "agreement": {"margin": 0.03, "all methods but RPBE": {"on_each_member's_sign": {"agree": 2, "disagree": 0}, "on_each_pair's_order": {"agree": 1, "disagree": 0}}, "all methods": {"on_each_member's_sign": {"agree": 2, "disagree": 0}, "on_each_pair's_order": {"agree": 1, "disagree": 0}}, "HSE06-D3(BJ) against r²SCAN+rVV10": {"on_each_member's_sign": {"agree": 2, "disagree": 0}, "on_each_pair's_order": {"agree": 1, "disagree": 0}, "mean_difference": -0.025, "mean_absolute_difference_as_percent_of_the_mean_size": 1.1, "mean_absolute_difference_in_changes_between_members_as_percent_of_their_mean_size": 16.7}, "rev-vdW-DF2 against r²SCAN+rVV10": {"on_each_member's_sign": {"agree": 2, "disagree": 0}, "on_each_pair's_order": {"agree": 1, "disagree": 0}, "mean_difference": -0.245, "mean_absolute_difference_as_percent_of_the_mean_size": 10.6, "mean_absolute_difference_in_changes_between_members_as_percent_of_their_mean_size": 16.7}, "RPBE against r²SCAN+rVV10": {"on_each_member's_sign": {"agree": 2, "disagree": 0}, "on_each_pair's_order": {"agree": 1, "disagree": 0}, "mean_difference": -0.205, "mean_absolute_difference_as_percent_of_the_mean_size": 8.9, "mean_absolute_difference_in_changes_between_members_as_percent_of_their_mean_size": 16.7}}}, {"quantity": "the largest rise on the whole way from the reactants to the products, any desorption included, in eV", "methods_and_checks": ["Plane-wave PAW DFT on slabs in the DFT code, with no zero-point terms. A learned potential proposed the structures, r²SCAN+rVV10 converged them, and any other method is a single point on those. This sort of step missed our check against measurements. Against 6 measured barriers to the desorption of H₂ from Si, Ge and diamond, and of HCl and HBr from Ge, with zero-point terms added and the lowest of our mechanisms for each, r²SCAN+rVV10 was off by 0.33 eV on average (15% of their mean size), and too high in 4. On the same structures the error was 0.34 eV (15%) in HSE06-D3(BJ), 0.43 eV (19%) in rev-vdW-DF2, 0.49 eV (21%) in RPBE. Of 8 differences over 0.3 eV between those cases, r²SCAN+rVV10 had the right sign in 8, and was off by 0.63 eV (39%) on average. Most of the references rest on desorption peaks with an assumed prefactor, and are uncertain by about 15%. The largest misses, on diamond, are each for one mechanism. RPBE has no dispersion term, so can put a state that dispersion binds, as it does a large adsorbed molecule, far too high. The methods' agreement is therefore also counted without it."], "members": [{"member": "H", "r²SCAN+rVV10": 2.34, "HSE06-D3(BJ)": 2.33, "rev-vdW-DF2": 2.24, "RPBE": 2.13, "ωB97M-V": 2.85}, {"member": "none", "note": "Its own record lists a doubt. In one of its states a bare dimer is flat, and the methods disagree on what that costs. The program warned of one of its states in rev-vdW-DF2.", "r²SCAN+rVV10": 2.28, "HSE06-D3(BJ)": 2.25, "rev-vdW-DF2": 2.04, "RPBE": 2.08}], "agreement": {"margin": 0.03, "all methods but RPBE": {"on_each_member's_sign": {"agree": 2, "disagree": 0}, "on_each_pair's_order": {"agree": 1, "disagree": 0}}, "all methods": {"on_each_member's_sign": {"agree": 2, "disagree": 0}, "on_each_pair's_order": {"agree": 1, "disagree": 0}}, "HSE06-D3(BJ) against r²SCAN+rVV10": {"on_each_member's_sign": {"agree": 2, "disagree": 0}, "on_each_pair's_order": {"agree": 1, "disagree": 0}, "mean_difference": -0.02, "mean_absolute_difference_as_percent_of_the_mean_size": 0.9, "mean_absolute_difference_in_changes_between_members_as_percent_of_their_mean_size": 33.3}, "rev-vdW-DF2 against r²SCAN+rVV10": {"on_each_member's_sign": {"agree": 2, "disagree": 0}, "on_each_pair's_order": {"agree": 1, "disagree": 0}, "mean_difference": -0.17, "mean_absolute_difference_as_percent_of_the_mean_size": 7.4, "mean_absolute_difference_in_changes_between_members_as_percent_of_their_mean_size": 233.3}, "RPBE against r²SCAN+rVV10": {"on_each_member's_sign": {"agree": 2, "disagree": 0}, "on_each_pair's_order": {"agree": 1, "disagree": 0}, "mean_difference": -0.205, "mean_absolute_difference_as_percent_of_the_mean_size": 8.9, "mean_absolute_difference_in_changes_between_members_as_percent_of_their_mean_size": 16.7}}}, {"quantity": "the reaction energy, in eV", "methods_and_checks": ["Plane-wave PAW DFT on slabs in the DFT code, with no zero-point terms. A learned potential proposed the structures, r²SCAN+rVV10 converged them, and any other method is a single point on those. This sort of step missed our check against measurements. Against 6 measured barriers to the desorption of H₂ from Si, Ge and diamond, and of HCl and HBr from Ge, with zero-point terms added and the lowest of our mechanisms for each, r²SCAN+rVV10 was off by 0.33 eV on average (15% of their mean size), and too high in 4. On the same structures the error was 0.34 eV (15%) in HSE06-D3(BJ), 0.43 eV (19%) in rev-vdW-DF2, 0.49 eV (21%) in RPBE. Of 8 differences over 0.3 eV between those cases, r²SCAN+rVV10 had the right sign in 8, and was off by 0.63 eV (39%) on average. Most of the references rest on desorption peaks with an assumed prefactor, and are uncertain by about 15%. The largest misses, on diamond, are each for one mechanism. RPBE has no dispersion term, so can put a state that dispersion binds, as it does a large adsorbed molecule, far too high. The methods' agreement is therefore also counted without it."], "members": [{"member": "H", "r²SCAN+rVV10": 2.31, "HSE06-D3(BJ)": 2.33, "rev-vdW-DF2": 2.24, "RPBE": 2.09, "ωB97M-V": 2.71}, {"member": "none", "note": "Its own record lists a doubt. In one of its states a bare dimer is flat, and the methods disagree on what that costs.", "r²SCAN+rVV10": 2.03, "HSE06-D3(BJ)": 1.95, "rev-vdW-DF2": 1.6, "RPBE": 1.47}], "agreement": {"margin": 0.03, "all methods but RPBE": {"on_each_member's_sign": {"agree": 2, "disagree": 0}, "on_each_pair's_order": {"agree": 1, "disagree": 0}}, "all methods": {"on_each_member's_sign": {"agree": 2, "disagree": 0}, "on_each_pair's_order": {"agree": 1, "disagree": 0}}, "HSE06-D3(BJ) against r²SCAN+rVV10": {"on_each_member's_sign": {"agree": 2, "disagree": 0}, "on_each_pair's_order": {"agree": 1, "disagree": 0}, "mean_difference": -0.03, "mean_absolute_difference_as_percent_of_the_mean_size": 2.3, "mean_absolute_difference_in_changes_between_members_as_percent_of_their_mean_size": 35.7}, "rev-vdW-DF2 against r²SCAN+rVV10": {"on_each_member's_sign": {"agree": 2, "disagree": 0}, "on_each_pair's_order": {"agree": 1, "disagree": 0}, "mean_difference": -0.25, "mean_absolute_difference_as_percent_of_the_mean_size": 11.5, "mean_absolute_difference_in_changes_between_members_as_percent_of_their_mean_size": 128.6}, "RPBE against r²SCAN+rVV10": {"on_each_member's_sign": {"agree": 2, "disagree": 0}, "on_each_pair's_order": {"agree": 1, "disagree": 0}, "mean_difference": -0.39, "mean_absolute_difference_as_percent_of_the_mean_size": 18.0, "mean_absolute_difference_in_changes_between_members_as_percent_of_their_mean_size": 121.4}}}]}